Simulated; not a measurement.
{"formula": "Hf2TiPdN", "space_group": "P4/mmm", "property": "relaxed structure and formation energy", "method": {"name": "r²SCAN", "program": "dft", "known_error": "On compounds other than oxides and halides in our tests, it missed measured formation enthalpies by 0.06 eV per atom and volumes by 1.6% on average. Its competing phases and elements may have used any of our builds. Put on one zero, their energies agreed within 0.13 meV per atom in nine of ten, but about one magnetic run in fifty ended in another state."}, "notes": ["A learned potential took the relaxation's first steps, and DFT finished it. No distortion of lower symmetry was looked for, except any that an order of spins or orbitals brings, so the crystal may be unstable against one.", "The values with spin–orbit coupling rest on a further run, with no atom moved. All the others leave it out.", "The hull is built from a list of measured and predicted phases of these elements, in the same method. Most of those were relaxed by a learned potential and then loosely by DFT, which in a few left the potential's cell as it was.", "In our tests the cohesive energies of 22 transition metals missed by 0.4 eV per atom on average, and a compound carries its elements' errors in proportion.", "The states at the Fermi level are averaged over about 0.1 eV.", "Our list of phases has no other structure of this formula, so none was compared."], "structure": {"cell": {"a": 4.375, "c": 4.1}, "sites": [["Hf", "2e", 0, 0.5, 0.5], ["Ti", "1a", 0, 0, 0], ["Pd", "1c", 0.5, 0.5, 0], ["N", "1b", 0, 0, 0.5]], "relaxed_in": "r²SCAN", "before_relaxation": {"source": "a calculated one from the Alexandria database", "space_group": "P4/mmm", "cell": {"a": 4.4, "c": 4.104}, "sites": [["Hf", "2e", 0, 0.5, 0.5], ["Ti", "1a", 0, 0, 0], ["Pd", "1c", 0.5, 0.5, 0], ["N", "1b", 0, 0, 0.5]]}}, "values": {"formation_energy_eV_per_atom": -1.056, "energy_above_hull_meV_per_atom": 104, "cohesive_energy_eV_per_atom": 6.32, "band_gap_eV": 0.0, "states_at_fermi_level_per_eV_per_atom": 0.41, "unenhanced_sommerfeld_coefficient_mJ_per_K2_per_mol_of_atoms": 0.96, "density_g_per_cm3": 11.11, "volume_Å3_per_atom": 15.7, "magnetic_order": "none", "formation_energy_with_spin_orbit_eV_per_atom": -1.058, "band_gap_with_spin_orbit_eV": 0.0, "states_at_fermi_level_with_spin_orbit_per_eV_per_atom": 0.41, "dimensions_of_bonding": 3, "is_polar": false, "nearest_neighbours_Å": {"Ti–N": 2.05, "Hf–N": 2.19, "Hf–Pd": 3.0}, "neighbours": {"Hf": "2 N at 2.19 Å (180° apart), 4 Ti at 3.00 Å, 4 Pd at 3.00 Å and 4 Hf at 3.09 Å", "Ti": "2 N at 2.05 Å (180° apart), 8 Hf at 3.00 Å and 4 Pd at 3.09 Å", "Pd": "8 Hf at 3.00 Å and 4 Ti at 3.09 Å [cuboctahedron]", "N": "2 Ti at 2.05 Å and 4 Hf at 2.19 Å [NTi₂Hf₄ octahedron]"}, "lowest_mixture_of_other_formulas": [{"formula": "Hf4Pd2N", "space_group": "Fd-3m", "share_of_atoms": 0.7, "formation_energy_eV_per_atom": -1.032, "structure_is_by_analogy": true}, {"formula": "Ti2N", "space_group": "P4_2/mnm", "share_of_atoms": 0.3, "formation_energy_eV_per_atom": -1.458, "structure_is_from": "the Materials Project"}], "energy_above_that_mixture_meV_per_atom": 104}, "notes_on_the_results": {"notes": ["The formation energy is relative to hcp Hf, ω-Ti (lower in r²SCAN than its usual form), fcc Pd (ferromagnetic in r²SCAN, unlike the real metal; the moments lower that metal by about 10 meV per Pd atom) and N₂ molecules.", "No lower state came from starting with parallel or opposed spins. The first, coarse run had moments, which died in the relaxation."]}, "run_times": {"relaxation_and_ground_state": ["The learned potential PET-MAD, first guess at the structure, which DFT may not use (5 atoms): 18 s on 4 vCPUs (AMD EPYC).", "r²SCAN single point, 12 runs: from 7 s (5 atoms, 588 k-points, light settings) to 38 s (10 atoms, 320 k-points, spin-polarised, light settings) on 4 vCPUs (AMD EPYC), summing to 3.4 min.", "r²SCAN relaxation, 2 runs (5 atoms, 490 k-points, spin-polarised): 29 s (6 steps) and 33 s (7 steps) on 4 vCPUs (AMD EPYC).", "r²SCAN single point with band energies (5 atoms, 588 k-points, bands at 258 k-points): 14 s on 4 vCPUs (AMD EPYC).", "r²SCAN single point with density of states (5 atoms, 250 k-points, 2,000-point k-mesh for the density of states): 12 s on 4 vCPUs (AMD EPYC).", "r²SCAN+SOC single point with density of states (5 atoms, 250 k-points, 2,000-point k-mesh for the density of states): 16 s on 16 vCPUs (AMD EPYC).", "Together these used 25 vCPU-minutes."]}}